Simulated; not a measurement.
{"formula": "Th3Ge2", "space_group": "P4/mbm", "property": "optical response and colour of a metal", "method": {"name": "r²SCAN", "program": "dft", "known_error": "In our tests on 21 metals, its reflectance near 633 nm missed the measured one by 4 percentage points in the median, but by 19 to 28 in copper, TiN and AuAl₂, and in an earlier test by 38 in VN."}, "notes": ["The spectrum is that of independent particles, without local fields or spin–orbit coupling. The free electrons' damping isn't calculated, but taken as 0.1 eV. The transitions between bands are smeared by 0.1 eV, and their lifetimes, which would smooth peaks and dips, are left out.", "A reflectance is a flat surface's at normal incidence, and the colour is that of its mirror reflection in daylight. They and ε are means over polarisations. The film is free-standing and has that mean ε, and the sunlight is AM1.5G. The sphere is far smaller than the wavelength, and a value for a range is a mean over photon energy.", "The lowest plasmon is taken as the first energy at which ε₁ rises through zero with an ε₂ under 2, or under 5 if that zero is sharp. The strongest peak of energy loss can lie far higher. Over 8 eV ε₁ often grazes zero, so the plasmon can be many eV wide, and another zero could have counted. Its energy hasn't been tested against measurement."], "structure": {"cell": {"a": 8, "c": 4.16}, "sites": [["Th", "2a", 0, 0, 0], ["Th", "4h", 0.1769, 0.6769, 0.5], ["Ge", "4g", 0.3789, 0.8789, 0]], "relaxed_in": "r²SCAN", "starting_structure": "a measured one from the Crystallography Open Database"}, "values": {"unscreened_plasma_energy_of_free_electrons_eV": 3.08, "least_unscreened_plasma_energy_over_polarisations_eV": 2.88, "polarisation_of_plasmon_and_onset": "none, as they are those of the mean ε", "lowest_plasmon_eV": 14.84, "interband_onset_eV": null, "reflectance_percent": {"450 nm": 53, "550 nm": 60, "633 nm": 61, "650 nm": 61}, "permittivity_at_633_nm": {"ε1": -4.6, "ε2": 26}, "interband_ε2": {"0.5 eV": 69, "0.75 eV": 58, "1 eV": 39, "1.25 eV": 39, "1.5 eV": 36, "2 eV": 26, "3 eV": 14, "5 eV": 8.6}, "plasmonic_quality_−ε1/ε2_at_633_nm": 0.18, "colour_CIELAB": {"L*": 82, "a*": 0, "b*": 6, "C*": 6}, "sunlight_absorbed_by_an_opaque_piece_percent": 38, "daylight_through_a_10_nm_film_percent": 21, "width_of_hyperbolic_range_eV": 0.0, "absorption_of_a_small_sphere_in_water_um2_per_um3": {"400 to 700 nm": 15, "700 to 1350 nm": 4.0}, "mean_interband_ε2_from_800_to_2500_nm": 47}, "ground_state": {"method": "r²SCAN", "program": "dft", "energy_above_hull_meV_per_atom": 0, "magnetic_order": "none"}, "notes_on_the_results": {"notes": ["The free electrons' plasma energy is 3.08 eV (3.2 across c and 2.9 along c). The mean ε₁ first rises through zero at 1.04 eV, but with an ε₂ of 38 that is too damped to count as a plasmon. The lowest zero that is sharp, or has little loss, is the plasmon at 14.84 eV.", "The mean ε₂ of the transitions between bands is already over 1 at 0.3 eV, the lowest energy that is looked at, so no onset is given. A clear window, in which it stays under 1 just above the plasmon, is looked for only where the plasmon lies under 5 eV.", "The absorption of a small sphere of it in water has no strong, clear peak between 0.5 and 5 eV, but rises to 53 μm² per μm³ by 5 eV. The sphere's plasmon needs ε₁ near −3.5 and a small ε₂.", "From 4.97 eV to 5.36 eV, ε₁ is negative for one polarisation and positive for another, and that is the widest of several such stretches. But to count as hyperbolic it has to be larger in size than ε₂ in both, and no such range is 0.05 eV wide. Within that stretch it comes nearest at 5.25 eV, where ε is −0.92 + 9.4i across c and 0.85 + 8.8i along c."]}, "run_times": {"this_property": ["r²SCAN single point with independent-particle optics (10 atoms, 216 k-points, 146 empty bands): 61 min on 4 vCPUs (AMD EPYC)."]}}